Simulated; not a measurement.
{"formula": "Mg4IrCu2", "space_group": "R-3m", "property": "electric field gradients and quadrupole couplings", "method": {"name": "r²SCAN", "program": "dft", "known_error": "These runs use's own PAW data, which differ from the ground state's."}, "notes": ["The gradients are for atoms at rest. Vzz is the tensor's principal value of largest size. A coupling is the size of eQVzz/h, for the isotope's tabulated quadrupole moment Q (Stone, IAEA, INDC(NDS)-0833, 2021). A site's number counts its element's sites in the structure's order.", "Spin–orbit coupling is left out, which can move the gradients at and beside Ir. In our tests it moved some heavy elements' by next to nothing, and Bi's in Bi₂Se₃ by over half."], "caution": "Some of these results are doubtful; see the notes after them.", "structure": {"cell": {"a": 4.382, "c": 21.231}, "sites": [["Mg", "6c", 0, 0, 0.1273], ["Mg", "6c", 0, 0, 0.3786], ["Ir", "3a", 0, 0, 0], ["Cu", "6c", 0, 0, 0.2573]], "relaxed_in": "r²SCAN", "starting_structure": "a calculated one from the Alexandria database"}, "values": {"sites": {"Mg1": {"Vzz_1e21_V_per_m2": -2.22, "asymmetry": 0.0, "isotope": "25Mg", "quadrupole_coupling_size_MHz": 10.7, "highest_NQR_line_MHz": 3.2}, "Mg2": {"Vzz_1e21_V_per_m2": 2.01, "asymmetry": 0.0, "isotope": "25Mg", "quadrupole_coupling_size_MHz": 9.67, "highest_NQR_line_MHz": 2.9}, "Ir": {"Vzz_1e21_V_per_m2": -4.95, "asymmetry": 0.0, "Vzz_axis": "along c (towards a neighbouring Mg)", "isotope": "191Ir", "quadrupole_coupling_size_MHz": 97.6, "highest_NQR_line_MHz": 48.8}, "Cu": {"Vzz_1e21_V_per_m2": -0.45, "asymmetry": 0.0, "isotope": "63Cu", "quadrupole_coupling_size_MHz": 2.37, "highest_NQR_line_MHz": 1.18}}}, "ground_state": {"method": "r²SCAN", "program": "dft", "energy_above_hull_meV_per_atom": 99, "magnetic_order": "none"}, "notes_on_the_results": {"notes": ["At Ir, a coarser mesh of k-points changes the gradient by 7%.", "By Löwdin's projections in the DFT code, Ir's d orbitals hold 8.76 electrons, and dxy + dx²−y² − (dxz + dyz)/2 − dz² is +0.02, with z along the axis of Vzz. These counts move charge from anions to cations, so they compare only between sites with like neighbours, and to about 0.03 electron. A positive imbalance makes Vzz more positive, but uneven p orbitals, which aren't counted, often outweigh it.", "The gradient at Ir is less sure than the known error says.", "At Mg1, Mg2 and Cu, a coarser mesh of k-points may change the gradient by up to a quarter, or by 0.04 × 10²¹ V/m² where it is small."]}, "run_times": {"this_property": ["r²SCAN single point with electric field gradients (7 atoms, 4,000 k-points): 85 s on 4 vCPUs (Intel Xeon).", "r²SCAN single point with electric field gradients on a coarser k-mesh as a check (7 atoms, 1,728 k-points): 18 s on 4 vCPUs (Intel Xeon).", "r²SCAN single point (7 atoms, 864 k-points): 32 s on 4 vCPUs (Intel Xeon).", "Together these used 9.0 vCPU-minutes."]}}